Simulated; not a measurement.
{"formula": "Ba2Mn2PuN6", "space_group": "R-3m", "property": "electric field gradients and quadrupole couplings", "method": {"name": "r²SCAN", "program": "dft", "known_error": "In our tests on 74 crystals, none a known magnet or with a U, 83 quadrupole couplings lay typically 10% from the measured ones, but small ones can be far off, and in four salts with nearly degenerate d orbitals Fe's Mössbauer splittings were mostly 1.6 to 3 times too large."}, "notes": ["The gradients are for atoms at rest. Vzz is the tensor's principal value of largest size. A coupling is the size of eQVzz/h, for the isotope's tabulated quadrupole moment Q (Stone, IAEA, INDC(NDS)-0833, 2021).", "Spin–orbit coupling is left out, which can move the gradients at and beside Pu. In our tests it moved some heavy elements' by next to nothing, and Bi's in Bi₂Se₃ by over half.", "The gradients are those of the magnetic state, whose order, uneven filling of the orbitals or slight distortion can give a site a gradient or an asymmetry that the structure's symmetry forbids. Where it makes a site's atoms differ, the largest is given. An NQR line leaves out the hyperfine field of that order, which would split it.", "The remaining notes are on the crystal's structure and ground state.", "A partly filled 5f shell has several states in r²SCAN, and a calculation can end in one that is up to 0.1 eV per atom above the lowest, with another gap and another ranking of the magnetic orders. In our tests, r²SCAN's volumes for metals with moments on plutonium ran from 6% too small to 10% too large.", "The ground state's moments on plutonium are the spins alone, without the orbital moments that spin–orbit coupling brings. The real moments on plutonium, and their order, may be quite different, and in many such metals they vanish.", "DFT can miss strong correlation in the 5f bands of plutonium, so the real states at the Fermi level may be quite different.", "r²SCAN can give a metal moments that are too large, or that the real one lacks, and can choose the wrong order."], "caution": "Some of these results are doubtful; see the notes after them.", "values": {"sites": {"Ba": {"Vzz_1e21_V_per_m2": 9.27, "asymmetry": 0.0, "isotope": "137Ba", "quadrupole_coupling_size_MHz": 52.9, "highest_NQR_line_MHz": 26.5}, "Mn": {"Vzz_1e21_V_per_m2": 6.49, "asymmetry": 0.0, "Vzz_axis": "along c", "isotope": "55Mn", "quadrupole_coupling_size_MHz": 51.8, "highest_NQR_line_MHz": 15.5}, "Pu": {"Vzz_1e21_V_per_m2": null}, "N": {"Vzz_1e21_V_per_m2": 3.2, "asymmetry": 0.44, "isotope": "14N", "quadrupole_coupling_size_MHz": 1.58, "highest_NQR_line_MHz": 1.36}}}, "structure": {"cell": {"a": 5.97, "c": 17.136}, "sites": [["Ba", "6c", 0, 0, 0.2298], ["Mn", "6c", 0, 0, 0.431], ["Pu", "3a", 0, 0, 0], ["N", "18h", 0.1597, 0.8403, 0.5894]], "relaxed_in": "r²SCAN", "starting_structure": "a calculated one from the Alexandria database"}, "ground_state": {"method": "r²SCAN", "program": "dft", "energy_above_hull_meV_per_atom": 67, "magnetic_order": "antiferromagnetic"}, "notes_on_the_results": {"notes": ["In 10²¹ V/m², Vzz comes out as −11.6 (asymmetry 0.00) at Pu. That isn't given as a value, since the f shell may be partly filled, and this calculation can't be relied on for which of its orbitals are filled.", "By Löwdin's projections, Mn's d orbitals hold 5.50 electrons, and dxy + dx²−y² − (dxz + dyz)/2 − dz² is −0.29, with z along the axis of Vzz. These counts move charge from anions to cations, so they compare only between sites with like neighbours, and to about 0.03 electron. A positive imbalance makes Vzz more positive, but uneven p orbitals, which aren't counted, often outweigh it.", "At Ba and N, a coarser mesh of k-points may change the gradient by up to a quarter, or by 0.04 × 10²¹ V/m² where it is small.", "The remaining notes are on the crystal's structure and ground state.", "The Mn ions lie on a symmetry axis and, by a rough count from the net moment, may have their d level partly filled, and no run started from a Jahn–Teller distortion that alternates from ion to ion. So r²SCAN could have missed a gap that needs such a distortion, or an order of the orbitals or charges.", "The ground state's bands, in r²SCAN, touch or overlap only slightly, and that functional can close a real gap.", "Spin–orbit coupling takes the ground state's density of states at the Fermi level from 0.12 to 0.17 per eV per atom."]}, "run_times": {"this_property": ["r²SCAN single point with electric field gradients, 2 runs (22 atoms, spin-polarised): 67 s (578 k-points) and 92 s (338 k-points) on 16 vCPUs.", "r²SCAN single point (22 atoms, 338 k-points, spin-polarised): 62 s on 16 vCPUs (Intel Xeon).", "Together these used 59 vCPU-minutes."]}}